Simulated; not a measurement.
{"reaction": "SiI4 + H2O → SiI3(OH) + HI", "what": "Exchange of I in silicon tetraiodide with H2O, in the gas", "ligands": {"OH": "hydroxo"}, "about": "Each species is calculated as one uncharged molecule in vacuum, in its lowest form found, whatever its form in a real solid, liquid or vapour. Molecules are chosen to fill series, and some have never been made.", "series": ["Exchange of I in MI4 with H2O, in the gas", "Exchange of X in SiX4 with H2O, in the gas", "Exchange of I in SiI4 with a co-reactant, in the gas"], "method": {"program": "The DFT code, in Gaussian basis sets, with all electrons and scalar relativity (X2C).", "structures": "Shapes, conformers and spins were searched with the learned potential OrbMol-v2. The lowest few of each spin were then relaxed in PBE0-D3(BJ), which also gave the harmonic vibrations. That used x2c-TZVPPall on C and H, and the energies' basis on other atoms.", "energies": "Single points on those structures, each with a search for lower electronic states, in x2c-TZVPPall (quadruple zeta from K on) with added diffuse functions, and with no counterpoise correction. Open shells are unrestricted, and so is a singlet where that lowers it. Each species has the spin that is lowest in ωB97M-V, which is the main method. ωB97M(2) is a double hybrid.", "CCSD(T)": "On restricted Hartree–Fock orbitals, in x2c-TZVPPall, plus MP2's change on going to x2c-QZVPPall with added diffuse functions. Hf to Hg instead have cc-pwCVTZ-PP and cc-pwCVQZ-PP, with core potentials. The valence is correlated, with any shells just under it, and the rest is frozen. It isn't extrapolated to a complete basis.", "thermal_terms": "An ideal gas at 1 bar, of rigid rotors with PBE0-D3(BJ)'s unscaled harmonic vibrations. The entropy of modes under about 100 cm⁻¹ is damped by Grimme's formula. Only one conformer counts, so entropies and free energies of floppy molecules are rough. All the methods share these terms, and the spin–orbit shift.", "charges_and_bond_orders": "Intrinsic charges and spin populations come from the DFT code's own form of intrinsic atomic orbitals, and bond orders are Wiberg–Mayer indices in similar orbitals.", "spin_orbit_coupling": "Its shift is that of self-consistent two-component PBE0, in a triple-zeta basis with spin–orbit core potentials on heavy atoms. A light degenerate radical has its first-order lowering instead, and a free F, Cl or Br atom has its hydride's shift plus that lowering (an atom's from the DFT code's built-in PBE atom)."}, "check_against_measurements": "On 30 measured exchange enthalpies (nearly all the mean, per ligand, of replacing all of a centre's halides, methyls or hydrides with HF or water), ωB97M-V is off by a mean of 5 kJ/mol (11%), and passes the marks that were set beforehand. Its changes between like molecules are 19% off, and 58 of the 58 clear ones have the right sign. The other methods' mean errors are PBE0-D3(BJ) 15% on 32, r²SCAN-D4 10% on 32, ωB97M(2) 9.7%, CCSD(T) 7.6%. Cases that the two ωB97M functionals were probably fitted to don't count for those.", "check_of_the_search": "Of 139 random reactions that were searched again, with 2.5 times the effort and other random starts, 0 of 263 species and 2 of 32 saddles came out over 4 kJ/mol lower. The largest fall in a barrier was 41 kJ/mol (13%). The reaction enthalpies moved by a mean of 0.1 kJ/mol (0.04%). That leaves out 1 whose repeat hadn't ended.", "products_less_reactants": {"enthalpy_at_298_K_kJ_per_mol": {"ωB97M-V": -26.9, "PBE0-D3(BJ)": -12.8, "r²SCAN-D4": -26.8, "ωB97M(2)": -22.2, "CCSD(T)": -24.0}, "agreement": "The 5 values agree on its sign. They span 14 kJ/mol, or 52% of ωB97M-V's.", "its_parts_kJ_per_mol": {"ωB97M-V electronic energy": -19.0, "spin–orbit shift": 1.8, "PBE0-D3(BJ) zero-point energy": -8.0, "heating to 298 K": -1.8}, "PBE0-D3(BJ)_entropy_at_298_K_J_per_mol_K": 24, "ωB97M-V_Gibbs_energy_at_1_bar_kJ_per_mol": {"298 K": -34, "500 K": -41, "700 K": -48}, "D3(BJ)_dispersion's_part_of_PBE0's_value_kJ_per_mol": 6.9}, "barrier": {"path": "One step, in the reactant's spin, in which one molecule of the co-reactant binds to the centre, and passes a hydrogen to the leaving ligand's donor atom. No other mechanism was searched, and one may be faster. Any complex of the two reactants isn't calculated here. Where a Lewis acid meets a base such as NH3 or H2O, the barrier from their complex can be higher by 100 kJ/mol or more.", "search": "It's the lowest found in 16 tries with the learned potential OrbMol-v2, refined in PBE0-D3(BJ). It was followed downhill to both sides in PBE0-D3(BJ) too.", "check_against_measurements": "This kind of step is unchecked, as the check had no such case. A check on 9 measured activation energies (of β-hydride elimination from alkyls of B, Al and Ga, and of the decay of SiH4, Si2H6 and GeH4) missed its marks, as only 5 gave a saddle in PBE0. With ωB97M-V added for such saddles, 9 of the same cases give one, and ωB97M-V is off by a mean of 10 kJ/mol (6.3%), and most on Si2H6, whose saddle lies under its products. Its changes between like molecules are 83% off, and too few are clear for a verdict.", "from_the_separate_reactants_to_the_saddle_without_tunnelling": {"enthalpy_at_298_K_kJ_per_mol": {"ωB97M-V": 73.8, "PBE0-D3(BJ)": 71.6, "r²SCAN-D4": 68.0, "ωB97M(2)": 80.1, "CCSD(T)": 82.7}, "agreement": "The 5 values agree on its sign. They span 15 kJ/mol, or 20% of ωB97M-V's.", "its_parts_kJ_per_mol": {"ωB97M-V electronic energy": 77.6, "spin–orbit shift": -0.1, "PBE0-D3(BJ) zero-point energy": 2.2, "heating to 298 K": -5.9}, "PBE0-D3(BJ)_entropy_at_298_K_J_per_mol_K": -137, "ωB97M-V_Gibbs_energy_at_1_bar_kJ_per_mol": {"298 K": 115, "500 K": 143, "700 K": 171}, "D3(BJ)_dispersion's_part_of_PBE0's_value_kJ_per_mol": -9.5}, "saddle_in_PBE0-D3(BJ)": {"imaginary_wavenumber_cm⁻¹": 132, "breaking": [{"bond": "O–H", "length_Å": 1.049, "order": 0.55}, {"bond": "Si–I", "length_Å": 3.088, "order": 0.32}], "forming": [{"bond": "I–H", "length_Å": 2.106, "order": 0.3}, {"bond": "Si–O", "length_Å": 1.782, "order": 0.53}], "moving_hydrogen's_intrinsic_charge_e": 0.34, "centre's_intrinsic_charge_e": 0.69, "atoms_Å": "Si 0.000 0.000 0.000; I -1.419 0.082 -1.959; I 2.060 -1.087 -0.930; I -1.769 2.217 1.221; I -0.589 -1.449 1.837; O 0.958 1.442 0.426; H 0.274 2.186 0.710; H 1.743 1.645 -0.105"}}, "rates": {"method": "Transition-state theory for this one path, with no tunnelling or recrossing, for a free precursor molecule in 100 Pa of the co-reactant. It's capped where the step or its reverse would outrun the collisions of hard spheres 5 Å across. Where the two bind by over about 90 kJ/mol, most of the precursor can be held as their complex, and reacts more slowly than this. It's the forward rate alone, in the high-pressure limit, so a small molecule at a reactor's pressure can be far slower, and a surface far faster. The rates aren't checked against measurements, and an error of 10 kJ/mol changes one 8-fold at 300 °C. The methods share their entropies, whose error can be tenfold too, and isn't in the spread.", "200 °C": {"log10_of_the_rate_per_s": {"ωB97M-V": -5.4, "PBE0-D3(BJ)": -5.1, "r²SCAN-D4": -4.7, "ωB97M(2)": -6.1, "CCSD(T)": -6.3}, "spread_across_methods_in_powers_of_ten": 1.6, "in_ωB97M-V": {"set_by": "the saddle", "ΔH_kJ_per_mol": 73, "log10_of_the_prefactor_of_exp(−ΔH/RT)_per_s": 2.7}}, "300 °C": {"log10_of_the_rate_per_s": {"ωB97M-V": -3.9, "PBE0-D3(BJ)": -3.7, "r²SCAN-D4": -3.3, "ωB97M(2)": -4.4, "CCSD(T)": -4.7}, "spread_across_methods_in_powers_of_ten": 1.3, "in_ωB97M-V": {"set_by": "the saddle", "ΔH_kJ_per_mol": 74, "log10_of_the_prefactor_of_exp(−ΔH/RT)_per_s": 2.8}}, "400 °C": {"log10_of_the_rate_per_s": {"ωB97M-V": -2.8, "PBE0-D3(BJ)": -2.6, "r²SCAN-D4": -2.4, "ωB97M(2)": -3.3, "CCSD(T)": -3.5}, "spread_across_methods_in_powers_of_ten": 1.1, "in_ωB97M-V": {"set_by": "the saddle", "ΔH_kJ_per_mol": 74, "log10_of_the_prefactor_of_exp(−ΔH/RT)_per_s": 3.0}}}, "species": [{"species": "SiI4", "name": "silicon tetraiodide", "formula": "I4Si", "spin": "singlet", "starts_relaxed": {"by the learned potential": 16, "by DFT, until clearly higher": 3}, "in_PBE0-D3(BJ)": {"bonds_to_the_centre": [{"ligand": "I", "count": 4, "distances_Å": {"Si–I": 2.431}, "bond_order": 0.96, "relaxed_force_constant_N_per_m": 180, "ligand's_intrinsic_charge_e": -0.11}], "angles_degrees": {"I–Si–I": [109, 110]}, "centre's_charge_e": {"intrinsic": 0.43, "Bader": 2.06}, "dipole_moment_D": 0.0, "highest_filled_level_eV": -7.71, "orbital_gap_eV": 5.07, "zero_point_energy_kJ_per_mol": 10.8, "entropy_at_298_K_J_per_mol_K": 401, "strongest_harmonic_infrared_bands_[cm⁻¹,km/mol]": [[412, 295]], "atoms_Å": "Si 0.000 0.000 0.000; I -1.613 -1.079 -1.464; I 2.185 0.000 -1.063; I -0.695 2.290 0.425; I 0.121 -1.213 2.103"}}, {"species": "H2O", "name": "water", "formula": "H2O", "smiles": "O", "spin": "singlet"}, {"species": "SiI3(OH)", "name": "hydroxytriiodosilane", "formula": "HI3OSi", "spin": "singlet", "starts_relaxed": {"by the learned potential": 24, "by DFT, until clearly higher": 3}, "in_PBE0-D3(BJ)": {"bonds_to_the_centre": [{"ligand": "I", "count": 2, "distances_Å": {"Si–I": 2.435}, "bond_order": 0.94, "relaxed_force_constant_N_per_m": 179, "ligand's_intrinsic_charge_e": -0.15}, {"ligand": "I", "count": 1, "distances_Å": {"Si–I": 2.416}, "bond_order": 0.98, "relaxed_force_constant_N_per_m": 192, "ligand's_intrinsic_charge_e": -0.12}, {"ligand": "OH", "count": 1, "distances_Å": {"Si–O": 1.627}, "bond_order": 0.79, "relaxed_force_constant_N_per_m": 486, "ligand's_intrinsic_charge_e": -0.42}], "angles_degrees": {"I–Si–I": [109, 111], "I–Si–O": [106, 110]}, "centre's_charge_e": {"intrinsic": 0.84, "Bader": 2.48}, "dipole_moment_D": 1.17, "highest_filled_level_eV": -7.61, "orbital_gap_eV": 5.59, "zero_point_energy_kJ_per_mol": 45.4, "entropy_at_298_K_J_per_mol_K": 408, "strongest_harmonic_infrared_bands_[cm⁻¹,km/mol]": [[146, 33], [228, 43], [428, 332], [823, 280], [3899, 122]], "atoms_Å": "Si 0.000 0.000 0.000; I 0.359 -1.654 -1.751; I -0.050 2.231 -0.925; I -2.093 -0.513 1.134; O 1.238 -0.011 1.056; H 1.411 -0.829 1.526"}}, {"species": "HI", "name": "hydrogen iodide", "formula": "HI", "smiles": "I", "spin": "singlet"}], "run_times": ["search over shapes, conformers and spins, with the learned potential OrbMol-v2, 4 runs (2 to 6 atoms): 10 to 27 s each on 4 vCPUs (AMD EPYC).", "PBE0-D3(BJ) relaxations and vibrations, in the DFT code (5 atoms): 458 s on 8 vCPUs (AMD EPYC).", "single points in four functionals, with PBE0's charges and bond orders, in the DFT code, 2 runs (5 to 8 atoms): 102 to 171 s each on 8 vCPUs (AMD EPYC).", "PBE0-D3(BJ) relaxations and vibrations, in the DFT code, 3 runs (2 to 6 atoms): 7 to 590 s each on 4 vCPUs (AMD EPYC).", "single points in four functionals, with PBE0's charges and bond orders, in the DFT code, 3 runs (2 to 6 atoms): 8 to 159 s each on 4 vCPUs (AMD EPYC).", "PBE0 single points without and with spin–orbit coupling, in the DFT code, 4 runs (2 to 6 atoms): 3 to 20 s each on 4 vCPUs (AMD EPYC).", "CCSD(T) in a triple-zeta basis, and MP2 in a quadruple-zeta one, in the DFT code, 3 runs (5 to 8 atoms): 55 to 183 s each on 16 vCPUs (AMD EPYC).", "CCSD(T) in a triple-zeta basis, and MP2 in a quadruple-zeta one, in the DFT code, 2 runs (2 to 3 atoms): 3 s each on 4 vCPUs (AMD EPYC).", "search for the saddle point, with the learned potential OrbMol-v2 (8 atoms): 87 s on 4 vCPUs (AMD EPYC).", "PBE0-D3(BJ) saddle search and vibrations, in the DFT code (8 atoms): 769 s on 8 vCPUs (AMD EPYC).", "PBE0 single points without and with spin–orbit coupling, in the DFT code (8 atoms): 14 s on 8 vCPUs (AMD EPYC)."]}